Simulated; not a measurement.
{"formula": "ScZrCu2Sn2", "space_group": "P3m1", "property": "electric field gradients and quadrupole couplings", "method": {"name": "r²SCAN", "program": "dft", "known_error": "In our tests on 74 crystals, 83 quadrupole couplings of various elements lay typically 10% from the measured ones, and within 25% four times in five, though small ones can be far off."}, "notes": ["The gradients are for atoms at rest. Vzz is the tensor's principal value of largest size. A coupling is the size of eQVzz/h, for the isotope's tabulated quadrupole moment Q (Stone, IAEA, INDC(NDS)-0833, 2021). A site's number counts its element's sites in the structure's order.", "Spin–orbit coupling is left out, which can move the gradients at and beside Sn. In our tests it moved some heavy elements' by next to nothing, and Bi's in Bi₂Se₃ by over half."], "caution": "Some of these results are doubtful; see the notes after them.", "structure": {"cell": {"a": 4.418, "c": 6.715}, "sites": [["Sc", "1a", 0, 0, 0], ["Zr", "1a", 0, 0, 0.4991], ["Cu", "1b", "1/3", "2/3", 0.1739], ["Cu", "1c", "2/3", "1/3", 0.6671], ["Sn", "1b", "1/3", "2/3", 0.764], ["Sn", "1c", "2/3", "1/3", 0.2563]], "relaxed_in": "r²SCAN", "starting_structure": "a calculated one from the Open Quantum Materials Database"}, "values": {"sites": {"Sc": {"Vzz_1e21_V_per_m2": -2.27, "asymmetry": 0.0, "isotope": "45Sc", "quadrupole_coupling_size_MHz": 12.1, "highest_NQR_line_MHz": 2.59}, "Zr": {"Vzz_1e21_V_per_m2": -5.57, "asymmetry": 0.0, "isotope": "91Zr", "quadrupole_coupling_size_MHz": 23.7, "highest_NQR_line_MHz": 7.11}, "Cu1": {"Vzz_1e21_V_per_m2": -0.42, "asymmetry": 0.0, "Vzz_axis": "along c (towards a neighbouring Sn)", "isotope": "63Cu", "quadrupole_coupling_size_MHz": 2.24, "highest_NQR_line_MHz": 1.12}, "Cu2": {"Vzz_1e21_V_per_m2": 0.07, "asymmetry": 0.0, "Vzz_axis": "along c (towards a neighbouring Sn)", "isotope": "63Cu", "quadrupole_coupling_size_MHz": 0.372, "highest_NQR_line_MHz": 0.186}, "Sn1": {"Vzz_1e21_V_per_m2": 3.57, "asymmetry": 0.0}, "Sn2": {"Vzz_1e21_V_per_m2": 7.34, "asymmetry": 0.0}}}, "ground_state": {"method": "r²SCAN", "program": "dft", "energy_above_hull_meV_per_atom": 20, "magnetic_order": "none"}, "notes_on_the_results": {"notes": ["At Cu2, a coarser mesh of k-points changes the gradient by 14%.", "By Löwdin's projections, Cu1's d orbitals hold 9.72 electrons, and dxy + dx²−y² − (dxz + dyz)/2 − dz² is −0.04, with z along the axis of Vzz; Cu2's d orbitals hold 9.70 electrons, and dxy + dx²−y² − (dxz + dyz)/2 − dz² is −0.05, with z along the axis of Vzz. These counts move charge from anions to cations, so they compare only between sites with like neighbours, and to about 0.03 electron. A positive imbalance makes Vzz more positive, but uneven p orbitals, which aren't counted, often outweigh it.", "At Sc, Zr, Sn1 and Sn2, a coarser mesh of k-points may change the gradient by up to a quarter, or by 0.04 × 10²¹ V/m² where it is small."]}, "run_times": {"this_property": ["r²SCAN single point with electric field gradients (6 atoms, 3,600 k-points): 29 s on 16 vCPUs (AMD EPYC).", "r²SCAN single point with electric field gradients (6 atoms, 2,250 k-points): 55 s on 4 vCPUs (AMD EPYC).", "r²SCAN single point (6 atoms, 972 k-points): 42 s on 4 vCPUs (AMD EPYC).", "Together these used 14 vCPU-minutes."]}}